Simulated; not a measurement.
{"formula": "La2FeSbO7", "space_group": "Imma", "property": "lattice thermal conductivity", "of": {"temperature_K": 300}, "method": {"name": "the phonons' Boltzmann equation with three-phonon, four-phonon and isotope scattering but none by spins, and wave-like tunnelling between branches, on forces from r²SCAN+U", "program": "The DFT code, phono3py 4.13 and FourPhonon 1.3, with our own scripts for the force constants", "known_error": "In our test of r²SCAN near 300 K on 44 crystals that are bonded in three dimensions, it lay typically 13% above single crystals' measured values and 50% above polycrystals', and one in ten was off by a factor of 2. None of those was a metal or a magnet, or held hydrogen."}, "notes": ["The crystal is taken as perfectly ordered, and any mixing of its elements on one kind of site, as in a solid solution, would usually lower the conductivity, and greatly if their masses differ widely.", "The conductivity is a mean over directions, for the perfect lattice as it is at 0 K, whether or not that survives to this temperature.", "The force constants were fitted to the forces in 64 randomly displaced supercells, with Born charges found by perturbation theory with PBEsol+U, on the crystal as relaxed in that, with a U of 3.5 eV on Fe.", "The forces are those of the antiferromagnetic state that was calculated, at 0 K. Heat that the spins carry is left out, and so is their scattering of phonons. That scattering would lower the lattice's part, above all where the spins are disordered. In our test at 300 K, MnF₂, MnO and MnTe, and NiO and Fe₂O₃ with a U, came out at 0.7 to 1.4 times their measured conductivities, but Cr₂O₃ at 3.4 times.", "The strongest bonds set the cubic forces' share, which says little of a loosely held atom.", "The carriers' medians are weighted by the heat that each mode carries, and that of the free path needn't be the product of the other two. These medians follow whichever modes still carry the heat, so more scattering can raise them.", "Branches are counted from the lowest at each wavevector.", "The phonons' mesh has 250 wavevectors, and a listed mode's share of the heat is that of all its equivalent wavevectors together. The modes nearest Γ also stand for the longer waves that the mesh misses, so their shares, and those of the lowest frequencies, depend on the mesh. The four-phonon rates are sampled at random, so the lifetime and share of a mode that is scattered mostly that way can be far off.", "Tunnelling between branches is in the conductivity, and is left out of the shares of the heat and of the medians.", "An element's sites are numbered in the order in which the structure lists them.", "The heat capacity and the diffusivity too are the vibrations' alone.", "Wavevectors q are in the reciprocal axes of the conventional cell.", "The values leave out spin–orbit coupling.", "The remaining notes are on the crystal's structure and ground state.", "In our tests on oxides, the gap in r²SCAN with a U missed measured ones by 0.5 eV on average, and was about as often too wide as too narrow.", "r²SCAN+U can choose the wrong magnetic order, or give one to a crystal that really has none."], "values": {"conductivity_W_per_m_K": 2.8, "conductivity_by_axis_W_per_m_K": {"a": 2.4, "b": 3.2, "c": 2.8}, "isotopically_pure_conductivity_W_per_m_K": 2.8, "conductivity_in_100_nm_grains_W_per_m_K": 2.2, "conductivity_by_axis_within_one_100_nm_grain_W_per_m_K": {"a": 2.1, "b": 2.4, "c": 2.1}, "frequency_below_which_heat_is_carried_in_100_nm_grains_cm-1": {"50%": 72, "90%": 275}, "percent_of_heat_by_the_lowest_three_branches_in_100_nm_grains": 38, "lattice_thermal_diffusivity_mm2_per_s": 1.1, "isochoric_heat_capacity_MJ_per_m3_K": 2.46, "heat_carriers": {"median_free_path_nm": 18, "median_speed_km_per_s": 3.0, "median_lifetime_ps": 5.2, "percent_of_heat_capacity_that_carries_half_the_heat": 0.44}, "frequency_below_which_heat_is_carried_cm-1": {"50%": 63, "90%": 246}, "percent_of_heat_by_frequency_cm-1": {"0 to 50": 34, "50 to 100": 38, "100 to 150": 8, "150 to 200": 6, "200 to 250": 4, "250 to 300": 4, "300 to 350": 1, "over 350": 5}, "percent_of_heat_by_branch": {"1": 12, "2": 20, "3": 10, "4": 17, "5": 11, "6": 1, "7 to 66": 28}, "modes_that_carry_the_most_heat": [{"branch": 4, "at": "q = (0, 0, 1/5)", "equivalent_wavevectors": 2, "frequency_cm-1": 40, "speed_km_per_s": 6.3, "lifetime_ps": 29, "percent_of_heat": 7.1}, {"branch": 1, "at": "q = (0, 1/5, 0)", "equivalent_wavevectors": 2, "frequency_cm-1": 30, "speed_km_per_s": 3.3, "lifetime_ps": 51, "percent_of_heat": 5.5}, {"branch": 4, "at": "q = (0, 1/5, 0)", "equivalent_wavevectors": 2, "frequency_cm-1": 58, "speed_km_per_s": 6.2, "lifetime_ps": 10, "percent_of_heat": 4.0}, {"branch": 5, "at": "q = (1/5, 1/5, 0)", "equivalent_wavevectors": 4, "frequency_cm-1": 79, "speed_km_per_s": 5.7, "lifetime_ps": 7.3, "percent_of_heat": 3.8}, {"branch": 4, "at": "q = (1/5, 0, 0)", "equivalent_wavevectors": 2, "frequency_cm-1": 59, "speed_km_per_s": 6.3, "lifetime_ps": 8.7, "percent_of_heat": 3.6}, {"branch": 2, "at": "q = (0, 1/5, 1/5)", "equivalent_wavevectors": 4, "frequency_cm-1": 37, "speed_km_per_s": 3.2, "lifetime_ps": 22, "percent_of_heat": 3.6}, {"branch": 1, "at": "q = (0, 1/5, 1/5)", "equivalent_wavevectors": 4, "frequency_cm-1": 37, "speed_km_per_s": 3.0, "lifetime_ps": 25, "percent_of_heat": 3.6}, {"branch": 5, "at": "q = (1/5, 0, 1/5)", "equivalent_wavevectors": 4, "frequency_cm-1": 72, "speed_km_per_s": 6.0, "lifetime_ps": 5.7, "percent_of_heat": 3.3}], "heat_capacity_weighted_anharmonic_linewidth_percent_of_frequency": 3.7, "cubic_forces_at_classical_thermal_displacements_percent_of_harmonic": 14, "four_phonon_percent_of_heat_carrying_phonons_scattering": 16, "tunnelling_percent_of_conductivity": 19}, "structure": {"cell": {"a": 7.45, "b": 7.532, "c": 10.566}, "sites": [["La", "4a", 0, 0, 0], ["La", "4c", 0.25, 0.25, 0.25], ["Fe", "4d", 0.25, 0.25, 0.75], ["Sb", "4b", 0, 0, 0.5], ["O", "4e", 0, 0.25, 0.1262], ["O", "4e", 0, 0.25, 0.4282], ["O", "4e", 0, 0.25, 0.8298], ["O", "16j", 0.1957, 0.0422, 0.6241]], "relaxed_in": "r²SCAN+U (U = 2.5 eV on Fe)", "starting_structure": "a guess, made by putting other elements into another crystal's structure, and relaxing or resizing it with learned potentials"}, "ground_state": {"method": "r²SCAN+U", "program": "dft", "energy_above_hull_meV_per_atom": 18, "magnetic_order": "antiferromagnetic"}, "notes_on_the_results": {"notes": ["The conductivity would be 19% higher without four-phonon scattering, and unchanged in the relaxation-time approximation.", "Our own correction for the longest sound waves, which phono3py's mesh samples poorly, gives 14% of the conductivity.", "The grains' walls are taken to scatter every phonon. The conductivity in grains includes 0.52 W/(m K) of tunnelling, which was calculated again with the walls' scattering added to the modes' widths. The values by axis within one grain include tunnelling.", "Tunnelling isn't calculated again for the mean values without four-phonon scattering and with one isotope of each element, but is held at 0.52 W/(m K).", "By the fitted force constants, the lowest optical mode at Γ is 28 cm⁻¹, with 97% of its kinetic energy on La (80% on La1 and 17% on La2); and the lowest mode of the waves that double the cell, at q = (1/2, 0, 1/2), is 36 cm⁻¹, with 99% of its kinetic energy on La (93% on La1). Under 40 cm⁻¹ the fit can be off by tens of cm⁻¹, and can hide a weak instability. A mode can be low because its atoms are heavy, so these shares needn't show which atom is held most loosely.", "A separate calculation of its harmonic spectrum, by frozen waves, found no imaginary mode at its own wavevectors."]}, "run_times": {"this_property": ["Drawing of randomly displaced supercells: 2 s on 4 vCPUs (AMD EPYC).", "r²SCAN+U single point, 68 runs (spin-polarised): from 15 s (88 atoms, 2 k-points) to 75 s (110 atoms, 6 k-points) on 16 vCPUs (AMD EPYC), summing to 31 min.", "PBEsol+U single point (22 atoms, 3×3×3 k-mesh, spin-polarised): 19 s on 4 vCPUs (AMD EPYC).", "PBEsol+U single point (22 atoms, 5×5×5 k-mesh, spin-polarised): 18 s on 16 vCPUs (AMD EPYC).", "PBEsol+U relaxation (22 atoms, 3×3×3 k-mesh, spin-polarised, 5 steps): 11 s on 16 vCPUs (AMD EPYC).", "PBEsol+U single point with band energies, 3 runs (22 atoms, 5×5×5 k-mesh, spin-polarised): from 19 s (bands at 15 k-points) to 27 s (bands at 79 k-points) on 16 vCPUs (AMD EPYC), summing to 67 s.", "PBEsol+U DFPT permittivity and Born charges with their ground state (22 atoms, 72 k-points, further k-points of its own for the field's response, spin-polarised): 96 s on 16 vCPUs (AMD EPYC).", "phono3py and FourPhonon, phonon Boltzmann transport with three-phonon scattering and randomly sampled four-phonon processes, after a fit of force constants to given forces (22 atoms, 250 three-phonon q-points): 3.9 min on 16 vCPUs (Intel Xeon).", "Together these used 10 vCPU-hours."]}}